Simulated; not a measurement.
{"formula": "TiFeRhAl", "space_group": "F-43m", "property": "point defect", "of": {"defect": "B on Al's site"}, "method": {"name": "HSE06 supercell at one k-point, with the atoms held where r²SCAN left them after a search in PBEsol, and corrected for its size", "program": "VASP 6.6.1, with our DFT code for the band gap and the permittivities, and pydefect 0.10.1 for the correction"}, "notes": ["VASP then ran HSE06 on one of the defect's structures and on the perfect cell, with the atoms held. Those are the states that were stable in r²SCAN or might become so, and the hybrid hasn't tested any other charge. The valence-band top is the perfect cell's highest level, moved by r²SCAN's step from its k-point to the true top, and the gap of 1.3 eV is HSE06's by our DFT code.", "An electron that might trap itself beside it wasn't sought. Only the nearest neighbours are listed, so longer bonds may be left out.", "HSE06 may make the gap of a non-magnetic compound of Fe far too wide, as it does pyrite's by over 1 eV, so levels may lie nearer one edge or both than is given.", "The remaining notes are on the crystal's structure and ground state.", "In an intermetallic compound, boride, carbide or silicide of a transition metal, the gap in r²SCAN can be too wide as well as too narrow."], "caution": "Some of these results are doubtful; see the notes after them.", "values": {"host_band_gap_eV": 1.29, "stable_charges": [0], "transition_levels": []}, "structure": {"cell": {"a": 5.924}, "sites": [["Ti", "4a", 0, 0, 0], ["Fe", "4c", 0.25, 0.25, 0.25], ["Rh", "4d", 0.75, 0.75, 0.75], ["Al", "4b", 0.5, 0.5, 0.5]], "relaxed_in": "r²SCAN", "starting_structure": "a calculated one from the Open Quantum Materials Database"}, "ground_state": {"method": "r²SCAN", "program": "our DFT code", "energy_above_hull_meV_per_atom": 0, "magnetic_order": "none"}, "notes_on_the_results": {"notes": ["Charges from +2 to −2 were calculated, in a supercell of 64 atoms whose images lie 10.3 Å apart. There, at one mean-value k-point, away from Γ, VASP relaxed 14 defect structures with PBEsol, and then, with r²SCAN, the best at each charge that the defect held. A relaxation stops, often at its first step in the second functional, once it is predicted to gain under 4 meV more in the first or 8 meV in the second, and that gain is counted. One that runs out of steps may have up to 50 meV left. The size correction (after Kumagai and Oba) uses a static permittivity of 54. Across a direct gap of only 0.40 eV that permittivity may be too large, and so the correction too small.", "The defect is neutral at every Fermi level, with no level found in the gap. No positive state was found to be stable in the gap. No negative state was found to be stable in the gap.", "Counting from the valence-band top, the study from r²SCAN's energies, in the same gap, has no level in the gap.", "At a charge of 0, it has 4 Fe at 2.49 Å, 4 Rh at 2.50 Å and 6 Ti at 2.93 Å, where Al had 4 Fe at 2.57 Å, 4 Rh at 2.57 Å and 6 Ti at 2.96 Å."], "on_the_method": {"known_error": "This sort of defect wasn't checked systematically, but donors' levels deeper than 0.1 eV were 0.3 eV from measured ones on average, and anion vacancies' 0.5 eV."}}, "run_times": {"this_property": ["Our DFT code, r²SCAN single point (4 atoms, 6×6×6 k-mesh): 3 s on 4 vCPUs (AMD EPYC).", "Our DFT code, HSE06 single point with band energies (4 atoms, 7×7×7 k-mesh, bands at 3 k-points): 51 s on 16 vCPUs (Intel Xeon).", "Our DFT code, r²SCAN single point with band energies (4 atoms, 7×7×7 k-mesh, bands at 4 k-points): 7 s on 4 vCPUs (Intel Xeon).", "Our DFT code, r²SCAN DFPT Γ-point phonons, permittivity and Born charges with their ground state (4 atoms, 9×9×9 k-mesh, 14×14×14 k-mesh for the density and further k-points of its own for the field's response): 73 s on 4 vCPUs (AMD EPYC).", "pydefect, finite-size charge corrections, 12 runs: 2 to 3 s each on 4 vCPUs (AMD EPYC), summing to 26 s.", "Its runs, timed or not, include those on the perfect crystal, and the semilocal search for the defect's structures."]}}